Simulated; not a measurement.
{"compound": "Co(iPr-amd)2", "formula": "C16H34CoN4", "g_per_mol": 341.4, "ligands_with_charges_guessed_from_their_bond_lengths": {"iPr-amd": "CC(C)N=C(C)[N-]C(C)C, bound by 2 N"}, "crystal": "The start is a measured structure (at 293 K, Booyong S. Lim et al., 2003, doi:10.1021/ic0345424; COD 4312582). Some of its sites were disordered, and only one of each was kept. As it's used here, it's in C2/c and is made of molecules, with 2 C16H34CoN4 in a primitive cell.", "method": "Plane-wave PAW DFT in VASP 6.6.1, at 520 eV, without spin–orbit coupling. rev-vdW-DF2 relaxed the crystal, with its cell and in its starting symmetry unless a mode at Γ proved clearly unstable, and the free molecule. r²SCAN-D4, r²SCAN+rVV10 and, in all but the dearest crystals, PBE0-D4 are single points on those structures. The compound is taken to stay this crystal and to evaporate whole: melting, other crystal forms, the loss of a ligand and decomposition weren't calculated, so a value doesn't show that it can be sublimed. Each molecule is in a cube that keeps it over 9 Å from its images, with a dipole correction. The crystal's k-mesh is 2×2×1 for its energies, in a primitive cell of 8.1×8.1×15.4 Å, and repeats over at least 10.5 Å for its relaxation. PBE0's exact exchange is cut off at 7 Å in both phases. No larger or smaller molecule was tried in the vapour. Every method shares rev-vdW-DF2's harmonic vibrations. The crystal has no thermal expansion or disorder, which overstates the entropy of sublimation and the pressure. The gas is ideal, with one conformer and any mirror image. Above its melting point the real pressure is the liquid's, which is lower. The vibrations come from finite differences, of 0.015 Å in the gas and 0.015 Å in the crystal, in a cell of 330 atoms at one k-point, with Phonopy and no dipole–dipole correction. Imaginary modes count as real, and none as under 8 cm⁻¹. By our own approximation, each group that can turn has a weak further spring, so that its entropy tends to a free rotor's and doesn't grow without limit.", "known_errors": ["In a check against measurements, rev-vdW-DF2 met our marks for enthalpies and temperatures, but missed our mark for changes between like compounds. They're mostly halides, carbonyls, cyclopentadienyls and β-diketonates, with no amide or alkoxide. Some vibrations, single points and gases' shapes were redone after its first scores.", "On 69 measured crystals the enthalpy's mean error was 13% in rev-vdW-DF2, 13% in r²SCAN-D4, 19% in r²SCAN+rVV10 and 11% in PBE0-D4, with biases of +8%, +3%, +17% and +3%. Part of that is the measurements', as two of one compound differ by 13% on average, in the 39 that have several. In rev-vdW-DF2 the change between 92 like pairs was off by 14 kJ/mol (81% of its mean size), with the right sign in 40 of the 53 changes of 10 kJ/mol or more.", "On 29, the kelvins at which a measured pressure is reached were off by 8%, 12%, 8% and 12%, in that order of methods, and the pressures by a mean 1.0, 1.6, 1.0 and 1.7 powers of ten. For the 16 metal-organics, hypothetical packings included, log10 of the calculated pressure over the measured one averaged +1.2, +1.9, +0.1 and +2.4, and 9 M(acac)3's entropies of sublimation were 12 to 20% too high, which r²SCAN+rVV10's high enthalpies offset.", "Hypothetical packings were off by 24% in 25 enthalpies and 15% in 6 temperatures, in rev-vdW-DF2. The worst temperature, ZrBr4's, was off by -44%.", "A second DFT program, our DFT code, repeated 44 early crystals' static energies on the same structures. It differed by a mean 1.5% in r²SCAN+rVV10, but was always lower in rev-vdW-DF2: by 4 to 7% for compounds with carbon, and by up to 18% for halides.", "In small crystals, 680 eV (six tested) or finer grids (five) moved the static energies by 0.6% at most. Another 3 Å on the least vacuum and the mesh's least repeat (eleven) moved them by up to 0.3%, or 2% in SbI3. A larger cell for the vibrations moved six crystals' entropies by up to 1.6%, and their lowest optical modes by up to 7%, but in 39 whose first cell had forces of over 0.04 eV/Å it moved the entropy by up to 6%, and in 17 of those a low mode by 10 to 58%. ", "For a random 30 early molecules of over 35 atoms, a longer search of the gas's shapes, from another seed, gained at most 0.6 kJ/mol (0.3% of the static energy). "], "spin": {"net_unpaired_electrons": "3", "about": "The lowest that was found in r²SCAN, for the molecule in its starting shape. It's held in both phases, with the crystal's molecules parallel.", "others_in_kJ_per_mol_above_it": {"1": 87, "5": 340}}, "sublimation": [{"change": "Co(iPr-amd)2, crystal → Co(iPr-amd)2, gas", "static_energy_kJ_per_mol": {"rev-vdW-DF2": 123.4, "r²SCAN-D4": 108.6, "r²SCAN+rVV10": 127.2, "PBE0-D4": 99.3, "range": "27.9 kJ/mol, 24% of their mean size"}, "enthalpy_at_298_K_kJ_per_mol": {"rev-vdW-DF2": 119.3, "r²SCAN-D4": 104.6, "r²SCAN+rVV10": 123.2, "PBE0-D4": 95.3, "range": "27.9 kJ/mol, 25% of their mean size"}, "entropy_at_298_K_and_1_bar_J_per_mol_K": 282, "zero_point_change_kJ_per_mol": -4.4}], "vapour_pressure_over_the_crystal": {"°C": [25, 75, 125], "log10_Pa": {"r²SCAN-D4": [1.4, 6.0], "r²SCAN+rVV10": [-1.9, 3.5], "PBE0-D4": [3.0, 5.4, 7.2]}, "K_at_which_it_is_133_Pa_(1_Torr)": {"rev-vdW-DF2": 355, "r²SCAN-D4": 311, "r²SCAN+rVV10": 366, "PBE0-D4": 283, "range": "83 K, 25% of their mean size"}}, "parts_of_the_first_static_energy_kJ_per_mol": {"parting_the_rigid_molecules_in_rev-vdW-DF2": 131.4, "their_relaxing_in_the_gas_in_rev-vdW-DF2": -8.1, "the_D4_term_of_r²SCAN-D4": 77.3, "the_D4_term_of_PBE0-D4": 125.4}, "in_rev-vdW-DF2": {"mean_bonds_Å": {"measured": {"Co–N": 2.012}, "relaxed_crystal": {"Co–N": 1.994}, "gas": {"Co–N": 1.998}}, "crystal": {"density_g_per_cm3": 1.2, "short_contacts_between_molecules_Å": {"C···H": 2.62, "H···H": 2.18, "N···H": 2.92}, "lowest_optical_modes_at_Γ_cm-1": "32 34 47 48 48 54 55 59 59 60 63 66", "space_group": "C2/c", "hall_symbol": "-C 2yc", "cell_Å_and_degrees": [13.072, 9.501, 15.423, 90.0, 99.31, 90.0], "fractional_sites": "Co 0.5000 0.5555 0.7500; N 0.4310 0.6273 0.6326; N 0.8661 0.9624 0.7061; C 0.4543 0.8788 0.6135; C 0.5380 0.7033 0.5248; C 0.8216 0.8279 0.8272; C 0.3216 0.2100 0.6820; C 0.7632 0.0155 0.5578; C 0.4429 0.7346 0.5682; C 0.8008 0.8483 0.7275; C 0.8527 0.0363 0.6312; H 0.3861 0.9038 0.6441; H 0.4642 0.9631 0.5663; H 0.5229 0.8783 0.6657; H 0.5282 0.6047 0.4869; H 0.6071 0.6932 0.5760; H 0.5516 0.7889 0.4797; H 0.8105 0.9271 0.8614; H 0.2694 0.2475 0.8469; H 0.4026 0.2942 0.8480; H 0.3060 0.2198 0.6099; H 0.4037 0.1798 0.7013; H 0.2723 0.1252 0.7014; H 0.7557 0.1024 0.5103; H 0.6899 0.0052 0.5840; H 0.7740 0.9178 0.5218; H 0.3739 0.7372 0.5160; H 0.7176 0.8761 0.7075"}, "gas": {"Co(iPr-amd)2": {"search": "The learned potential OrbMol-v2 relaxed 40 shaken starts, with any groups turned, and no other isomer tried. DFT relaxed the shape that it has in the crystal's start, and the potential's lowest. They ended within 0.3 kJ/mol.", "ligand_atoms_at_bonding_distance": "Co has 4 N", "dipole_D_in_r²SCAN": 0.16, "symmetry_within_0.3_Å": {"symmetry_number": 2, "is_chiral": true}, "lowest_modes_cm-1": "17 20 22 32 33 38 44 51 58 78 78 89", "structure_Å": "Co 0.009 -0.024 0.022; N 0.657 1.790 0.543; N -0.426 0.470 1.911; N 0.851 -1.615 -0.851; N -1.045 -0.743 -1.512; C 2.942 2.654 0.307; C 1.151 3.150 -1.403; C -1.194 -1.495 3.096; C -2.646 0.568 2.966; C 3.091 -1.770 -1.853; C 2.650 -2.434 0.543; C -2.646 0.882 -2.332; C -3.417 -1.371 -1.495; C 0.212 2.742 2.826; C -0.229 -2.696 -2.869; C 1.446 2.916 0.080; C -1.209 0.034 3.051; C 2.080 -2.384 -0.875; C -2.302 -0.604 -2.221; C 0.147 1.668 1.771; C -0.137 -1.695 -1.746; H 3.158 2.485 1.373; H 3.553 3.502 -0.042; H 3.247 1.751 -0.247; H 1.746 3.988 -1.798; H 0.084 3.369 -1.558; H 1.397 2.243 -1.979; H -1.781 -1.871 3.948; H -1.626 -1.900 2.166; H -0.164 -1.870 3.181; H -2.659 1.669 2.949; H -3.120 0.208 2.039; H -3.249 0.227 3.823; H 2.688 -1.746 -2.878; H 4.033 -2.342 -1.865; H 3.314 -0.733 -1.553; H 1.931 -2.897 1.234; H 2.853 -1.411 0.901; H 3.589 -3.008 0.571; H -1.860 1.423 -2.880; H -3.606 1.030 -2.850; H -2.719 1.323 -1.324; H -3.174 -2.442 -1.413; H -3.535 -0.973 -0.474; H -4.379 -1.272 -2.023; H -0.385 3.615 2.518; H 1.247 3.088 2.967; H -0.172 2.387 3.790; H 0.566 -3.449 -2.807; H -0.145 -2.186 -3.842; H -1.201 -3.210 -2.854; H 1.163 3.833 0.637; H -0.753 0.407 3.993; H 1.872 -3.426 -1.196; H -2.208 -1.015 -3.247"}}}, "run_times": ["r²SCAN single point on a molecule, to choose its spin, in VASP, 3 runs (55 atoms): 224 to 380 s each on 16 vCPUs (AMD EPYC, Intel Xeon).", "rev-vdW-DF2 relaxation of a crystal and its cell in VASP (110 atoms): 2,178 s on 16 vCPUs (Intel Xeon).", "rev-vdW-DF2 force constants of a crystal by finite differences in VASP, 21 runs (330 atoms): 2,635 to 7,173 s each on 32 vCPUs (AMD EPYC, Intel Xeon).", "phonons and free energies from the force constants, in Phonopy (110 atoms): 2 s on 4 vCPUs (AMD EPYC).", "single points on a crystal, up to r²SCAN+rVV10, in VASP (110 atoms): 488 s on 16 vCPUs (AMD EPYC).", "single points on a crystal, up to PBE0, in VASP (110 atoms): 4,113 s on 16 vCPUs (AMD EPYC).", "rev-vdW-DF2 single point on a molecule in its crystal's shape, in VASP (55 atoms): 808 s on 16 vCPUs (Intel Xeon).", "a search of a molecule's shapes, with the learned potential OrbMol-v2 (55 atoms): 297 s on 8 vCPUs (AMD EPYC).", "rev-vdW-DF2 relaxation of a molecule in VASP, 2 runs (55 atoms): 1,024 to 2,704 s each on 16 vCPUs (AMD EPYC).", "rev-vdW-DF2 force constants of a molecule by finite differences in VASP, 5 runs (55 atoms): 3,531 to 4,377 s each on 16 vCPUs (AMD EPYC).", "single points on a molecule, up to r²SCAN+rVV10, in VASP (55 atoms): 1,302 s on 16 vCPUs (AMD EPYC).", "single points on a molecule, up to PBE0, in VASP (55 atoms): 1,587 s on 16 vCPUs (AMD EPYC)."]}